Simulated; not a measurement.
{"formula": "GeSi7O16", "space_group": "P3_121", "property": "Seebeck coefficient against doping and temperature", "of": {"carriers": "holes"}, "method": {"name": "Boltzmann equation at a constant relaxation time, on r²SCAN's bands with spin–orbit coupling", "program": "The DFT code and BoltzTraP2 26.3.1", "known_error": "In our only tests with gaps over 1 eV in r²SCAN, on three oxides and TiCoSb, whose gaps reach 2.2 eV, it fell short of all 14 measured coefficients, typically by a third. Our checks add no k-points between the lines that a note describes, so a value can occasionally be off by several times what they show, above all where many bands cross near an edge, as in a supercell."}, "notes": ["Each mass is that of one parabolic band with as many holes and the same conductivity or Seebeck coefficient.", "The values without an axis are for grains of all orientations side by side.", "While one sign of carrier conducts, the coefficient depends on how the relaxation time changes with energy, and not on its length. The second set of values has scattering in proportion to the density of states, which in doped crystals missed measurements by more, nearly always falling short, and sometimes had the wrong sign.", "The highest power factor is sought among the dopings of 10¹⁷ to 10²¹ per cm³ that give the coefficient the carriers' own sign, and leave the Fermi level within 0.5 eV of the gap.", "Doping only moves the Fermi level in the static crystal's bands, which is crude at 10²¹ per cm³. Phonon drag and polarons are left out, and whether the crystal can be so doped or so heated isn't calculated.", "The remaining notes are on the crystal's structure and ground state.", "The gap in r²SCAN is typically 20 to 30% too narrow, by our tests."], "caution": "Some of these results are doubtful; see the notes after them.", "values": {"net_doping_per_cm3": [1e+18, 1e+19, 1e+20, 1e+21], "seebeck_coefficient_microvolt_per_K": {"300 K": [766, 568, 371, 186], "600 K": [857, 659, 461, 266], "900 K": [890, 692, 493, 295]}, "seebeck_coefficient_with_scattering_by_density_of_states_microvolt_per_K": {"300 K": [723, 525, 328, 149], "600 K": [837, 639, 441, 251], "900 K": [886, 688, 490, 294]}, "seebeck_coefficient_by_axis_microvolt_per_K": {"a": {"300 K": [794, 596, 398, 207], "600 K": [null, null, null, null], "900 K": [null, null, null, null]}, "c": {"300 K": [null, null, null, null], "600 K": [null, null, null, null], "900 K": [null, null, null, null]}}, "conductivity_over_relaxation_time_1e18_per_ohm_m_s": {"300 K": [null, null, null, null], "600 K": [null, null, null, null], "900 K": [null, null, null, null]}, "conductivity_over_relaxation_time_by_axis_1e18_per_ohm_m_s": {"a": {"300 K": [0.0007, 0.007, 0.069, 0.65], "600 K": [null, null, null, null], "900 K": [null, null, null, null]}, "c": {"300 K": [null, null, null, null], "600 K": [null, null, null, null], "900 K": [null, null, null, null]}}, "fermi_level_below_the_valence_band_top_eV": {"300 K": [-0.18, -0.12, -0.06, 0.01], "600 K": [-0.41, -0.29, -0.17, -0.05], "900 K": [-0.66, -0.48, -0.3, -0.12]}, "conductivity_mass_in_electron_masses": {"300 K": [null, null, null, null], "600 K": [null, null, null, null], "900 K": [null, null, null, null]}, "seebeck_mass_in_electron_masses": {"300 K": [8.3, 8.3, 8.3, 8.5], "600 K": [8.4, 8.4, 8.4, 8.3], "900 K": [7.2, 7.2, 7.2, 7.0]}, "highest_power_factor_over_relaxation_time_1e10_W_per_m_K2_s": {"300 K": null, "600 K": null, "900 K": null}, "doping_at_that_power_factor_per_cm3": {"300 K": null, "600 K": null, "900 K": null}, "seebeck_coefficient_at_that_power_factor_microvolt_per_K": {"300 K": null, "600 K": null, "900 K": null}, "gap_of_these_bands_eV": 6.07}, "structure": {"cell": {"a": 9.863, "c": 10.869}, "sites": [["Ge", "3a", 0.2342, 0, "1/3"], ["Si", "3a", 0.7353, 0, "1/3"], ["Si", "3b", 0.236, 0, "5/6"], ["Si", "3b", 0.7286, 0, "5/6"], ["Si", "6c", 0.2319, 0.5015, 0.3364], ["Si", "6c", 0.2345, 0.501, 0.8372], ["O", "6c", 0.0569, 0.8515, 0.28], ["O", "6c", 0.0657, 0.3689, 0.7857], ["O", "6c", 0.0721, 0.3667, 0.2747], ["O", "6c", 0.0735, 0.8663, 0.7739], ["O", "6c", 0.1336, 0.7057, 0.6092], ["O", "6c", 0.1417, 0.7081, 0.1136], ["O", "6c", 0.2057, 0.6379, 0.3937], ["O", "6c", 0.2106, 0.6373, 0.8961]], "relaxed_in": "r²SCAN", "starting_structure": "an ordered model of a disordered alloy, made by putting other elements into a structure from the Materials Project or the Crystallography Open Database and relaxing it with the learned potential PET-OMat"}, "ground_state": {"method": "r²SCAN", "program": "dft", "energy_above_hull_meV_per_atom": 13, "magnetic_order": "none"}, "notes_on_the_results": {"notes": ["The holes are so heavy that they may hop rather than move in bands, which the calculation assumes.", "The bands have a gap of 6.07 eV, against a gap of 6.07 eV without spin–orbit coupling.", "Within 0.3 eV of their top, the valence bands have maxima at K (one valley), at Γ (one valley, 0.03 eV lower), at Γ (one valley, 0.06 eV lower), at H (2 valleys, 0.07 eV lower) and further off at other points. Valleys with a barrier of under 15 meV between them count as one. Where two bands cross, the interpolation can make the crossing look like a valley.", "The sums count the calculated bands' states within 1.2 eV of the band edges, with BoltzTraP2's limit on the Fermi function's argument (fd._FD_XMAX) set to 60. For the second set, our script finds the mean squared velocity at each energy in bins of 0.005 meV, on up to eight randomly shifted k-meshes.", "BoltzTraP2 interpolated the bands from 100 k-points that symmetry leaves distinct, and misses further points near the edges by about 2 meV. The crystal's lattice planes lie up to 10.9 Å apart, so each k-point near a band edge was put on a line of 16 across the zone, at right angles to those planes. As a check, the sums were repeated with lines of half as many, and with a Fourier series that is smoother from one line to the next, each time with other random shifts. That changes the given tables of Seebeck coefficients and conductivities by 5% or less, with a coefficient's size taken as at least 86 μV/K and at most 500. Any that it changes by over 5%, or doesn't give, is null, as is an axis's coefficient wherever its conductivity is. So is any mass or power factor that rests on one, or itself changes by over 10%, or whose best doping isn't settled."]}, "run_times": {"this_property": ["r²SCAN+SOC single point with band energies, 3 runs (72 atoms, 18 k-points): from 1.8 min (bands at 13 k-points) to 14 min (bands at 73 k-points) on 16 vCPUs, summing to 21 min.", "BoltzTraP2, band interpolation and Boltzmann transport, 3 runs (72 atoms, 86 bands): from 55 s (52 irreducible k-points) to 64 s (100 irreducible k-points) on 4 vCPUs (AMD EPYC), summing to 3.0 min.", "BoltzTraP2, band interpolation and search for valleys (72 atoms, 86 bands, 33 irreducible k-points): 2 s on 4 vCPUs (Intel Xeon).", "Together these used 5.9 vCPU-hours."]}}